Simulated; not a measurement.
{"fragment": "HCHO", "formula": "CH2O", "face": "Ru(0001)", "about": "Part of a network of reactions for the thermal atomic layer deposition of Ru on itself. The slab was cut from the crystal at rev-vdW-DF2's lattice (a = 2.711, c = 4.276 Å), and is 6.4 Å thick, with its lowest 50% of atoms held. In rev-vdW-DF2's tests of this slab with Cl, CO and an adatom, a finer k-mesh than the energies' moved an energy of adsorption by up to 0.01 eV (0.5%), a wider cell (where the site was the same) by 0.01 eV (0.6%), and more held layers by 0.07 eV (3.3%), where the percentages are of those energies' mean size.", "method": "Plane-wave PAW DFT. rev-vdW-DF2 made the structures and vibrations, from starts that learned potentials proposed, and r²SCAN+rVV10, optB88-vdW and RPBE are single points on those structures. optB88-vdW is close kin to rev-vdW-DF2, so their agreement shows little, and RPBE has no dispersion, so it binds large fragments too weakly. A star marks what is adsorbed. Each fragment is alone in its cell on a clean face, where a film that grows is crowded and rough. Energies are electronic, with no zero-point energy unless they say so. The slab is Ru64, with its lowest 32 atoms held, in a cell of 1.02 nm² by 22.5 Å, with a dipole correction. Its k-mesh is 2×2 shifted for structures and 3×3 shifted for energies, which are extrapolated from a Gaussian smearing of 0.2 eV. Each energy had a search for lower electronic states. rev-vdW-DF2's also tested for a magnet, and the other methods have spin only where it found one. Free molecules and solids were relaxed in rev-vdW-DF2 too, in cells and meshes of their own, and each method has one cutoff for them and the slab. Atoms count as bonded within 1.22 times the sum of their covalent radii plus 0.1 Å, and hollows of different stacking aren't told apart. Wavenumbers are with the slab held still, so by the reduced mass the stretch of a bond to one of its atoms is too low, by up to about half where that atom is much the lighter.", "search": "The learned potential PET-MAD relaxed 40 starts, which were made by docking it at random sites. It then tried 16 changes to the lowest. Another learned potential relaxed 96 more starts. DFT relaxed 5 of the proposed structures.", "known_errors": ["Against 9 binding energies of H, O and small molecules on Ru, Rh and Ir, derived from measurements, the mean absolute error was 0.33 eV (29% of the mean size) in rev-vdW-DF2, 0.49 (43%) in r²SCAN+rVV10, 0.33 (29%) in optB88-vdW and 0.29 (25%) in RPBE. In rev-vdW-DF2, all of them were too strong. RPBE's error is mostly that of NH₃ and two alkanes, which it binds too weakly or not at all. In rev-vdW-DF2, 7 differences between them of over 0.2 eV (0.61 on average) were 25% off, and 100% had the right sign. So rev-vdW-DF2 missed our pass mark (0.2 eV and 25%, with differences under 50% off and 85% right in sign). Trends between faces are barely tested. No measured case had a halogen, a precursor or a large ligand, or was on Mo or a compound.", "A random 75 early fragments were searched again, about three times as hard and from another seed. In rev-vdW-DF2 that found a state over 0.1 eV lower (3% of a mean formation energy) in 6 of them, by at most 0.8 eV. The larger ones among them had had about 50 to 65 starts on PET-MAD, where later ones have 112."], "adsorption_energy_eV": {"reaction": "HCHO(g) → HCHO*", "rev-vdW-DF2": -1.39, "r²SCAN+rVV10": -1.61, "optB88-vdW": -1.36, "RPBE": -0.59, "range": "1.02 eV, 82% of their mean size (0.25 eV without RPBE)", "signs": "agree"}, "formation_energy_eV": {"reaction": "CH4(g) + H2O(g) → HCHO* + 2 H2(g)", "rev-vdW-DF2": 0.94, "r²SCAN+rVV10": 1.0, "optB88-vdW": 0.9, "RPBE": 1.78, "range": "0.88 eV, 76% of their mean size (0.10 eV without RPBE)", "signs": "agree"}, "desorption": {"about": "Whole, by detailed balance with an ideal gas, assuming that every collision sticks with no barrier, on 15 sites a nm². It may react sooner. The adsorbate's atoms vibrate harmonically on a rigid slab, with imaginary modes and those under 50 cm⁻¹ raised to that, which understates the entropy of what is loosely bound.", "°C": [200, 300, 400], "rev-vdW-DF2_zero_point_change_on_adsorbing_eV": 0.07, "free_energy_of_adsorption_at_10_Pa_eV": {"rev-vdW-DF2": [-0.1, 0.16, 0.42], "r²SCAN+rVV10": [-0.31, -0.06, 0.2], "optB88-vdW": [-0.07, 0.19, 0.45], "RPBE": [0.71, 0.97, 1.22]}, "log10_rate_constant_per_s": {"rev-vdW-DF2": [3.1, 5.5, 7.2], "r²SCAN+rVV10": [0.8, 3.6, 5.6], "optB88-vdW": [3.5, 5.8, 7.4], "RPBE": [11.7, 12.6, 13.2], "range": [10.9, 9.0, 7.6], "range_without_RPBE": [2.7, 2.2, 1.8]}}, "in_rev-vdW-DF2": {"bonded": "C to 1 Ru; O to 2 Ru", "bonds_to_the_slab_Å": {"C1–Ru(s)": [2.13], "O4–Ru(s)": [2.13, 2.14]}, "own_bonds_Å": {"C1–H2": 1.1, "C1–H3": 1.1, "C1–O4": 1.41}, "bader_charge_e": -0.59, "bader_charges_e": {"C1": 0.3, "H2": 0.03, "H3": 0.03, "O4": -0.95}, "work_function_eV": {"clean": 5.3, "with_it": 5.13}, "d_band_centre_of_the_bonded_atoms_when_clean_eV": -1.46, "largest_move_of_a_slab_atom_Å": 0.07, "wavenumbers_cm-1": "146 198 252 390 462 589 867 1085 1127 1397 2898 2971", "poses_and_their_eV_above_it_on_the_structures_mesh": [["C to 1 Ru; O to 2 Ru", 0.0], ["C to 2 Ru; H to 1 Ru; O to 1 Ru", 0.04], ["C to 2 Ru; H to 1 Ru; O to 2 Ru", 0.04], ["C to 3 Ru; O to 1 Ru", 0.12], ["C to 3 Ru; O to 1 Ru", 0.15]], "structure_Å": "C1 0.00 0.00 2.00; H2 0.91 0.28 2.55; H3 -0.91 0.29 2.55; O4 0.00 -1.38 1.70; Ru(s) 0.00 0.87 0.05; Ru(s) -1.34 -1.54 0.04; Ru(s) 1.32 -1.54 0.04"}, "run_times": ["a search for a fragment's poses with the learned potential PET-MAD (68 atoms): 86 s on 16 vCPUs (AMD EPYC).", "relaxations with a learned potential, and not DFT (68 atoms): 14 s on one shared H100.", "rev-vdW-DF2 relaxation of a slab, 6 runs (64 to 68 atoms): 29 to 86 s each on 16 vCPUs (AMD EPYC).", "rev-vdW-DF2 single point on a slab, with a search for lower electronic states, 4 runs (64 to 68 atoms): 16 to 310 s each on 16 vCPUs (AMD EPYC).", "r²SCAN+rVV10 single point on a slab, with a search for lower electronic states, 2 runs (64 to 68 atoms): 130 to 176 s each on 16 vCPUs (AMD EPYC).", "optB88-vdW single point on a slab, with a search for lower electronic states, 2 runs (64 to 68 atoms): 32 to 53 s each on 16 vCPUs (AMD EPYC).", "RPBE single point on a slab, with a search for lower electronic states, 2 runs (64 to 68 atoms): 24 to 32 s each on 16 vCPUs (AMD EPYC).", "rev-vdW-DF2 force constants of an adsorbate by finite differences in the DFT code (68 atoms): 247 s on 16 vCPUs (AMD EPYC)."]}